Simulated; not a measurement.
{"reaction": "WOF4(thf) → WOF4 + THF", "what": "Loss of thf from tetrafluorooxo(tetrahydrofuran)tungsten as a neutral molecule, in the gas", "ligands": {"thf": "tetrahydrofuran"}, "about": "Each species is calculated as one uncharged molecule in vacuum, in its lowest form found, whatever its form in a real solid, liquid or vapour. Molecules are chosen to fill series, and some have never been made.", "series": ["Loss of L from WOF4L as a neutral molecule, in the gas"], "method": {"program": "The DFT code, in Gaussian basis sets, with all electrons and scalar relativity (X2C).", "structures": "Shapes, conformers and spins were searched with the learned potential OrbMol-v2. The lowest few of each spin were then relaxed in PBE0-D3(BJ), which also gave the harmonic vibrations. That used x2c-TZVPPall on C and H, and the energies' basis on other atoms.", "energies": "Single points on those structures, each with a search for lower electronic states, in x2c-TZVPPall (quadruple zeta from K on) with added diffuse functions, and with no counterpoise correction. Open shells are unrestricted, and so is a singlet where that lowers it. Each species has the spin that is lowest in ωB97M-V, which is the main method. ωB97M(2) is a double hybrid.", "CCSD(T)": "On restricted Hartree–Fock orbitals, in x2c-TZVPPall, plus MP2's change on going to x2c-QZVPPall with added diffuse functions. Hf to Hg instead have cc-pwCVTZ-PP and cc-pwCVQZ-PP, with core potentials. The valence is correlated, with any shells just under it, and the rest is frozen. It isn't extrapolated to a complete basis.", "thermal_terms": "An ideal gas at 1 bar, of rigid rotors with PBE0-D3(BJ)'s unscaled harmonic vibrations. The entropy of modes under about 100 cm⁻¹ is damped by Grimme's formula. Only one conformer counts, so entropies and free energies of floppy molecules are rough. All the methods share these terms, and the spin–orbit shift.", "charges_and_bond_orders": "Intrinsic charges and spin populations come from the DFT code's own form of intrinsic atomic orbitals, and bond orders are Wiberg–Mayer indices in similar orbitals.", "spin_orbit_coupling": "Its shift is that of self-consistent two-component PBE0, in a triple-zeta basis with spin–orbit core potentials on heavy atoms. A light degenerate radical has its first-order lowering instead, and a free F, Cl or Br atom has its hydride's shift plus that lowering (an atom's from the DFT code's built-in PBE atom)."}, "check_against_measurements": "On 25 measured binding enthalpies of neutral ligands (mostly CO on transition metals, and amines and ethers on group 13), ωB97M-V is off by a mean of 13 kJ/mol (12%), and misses the marks that were set beforehand. Its changes between like molecules are 52% off, and 23 of the 27 clear ones have the right sign. The other methods' mean errors are PBE0-D3(BJ) 14% (a miss), r²SCAN-D4 17% (a miss), ωB97M(2) 27% (a miss), CCSD(T) 9.9% on 18. CCSD(T)'s leaves out 2 cases with a free Cu atom or opposed spins, withheld by a rule made after this check showed that such values can be far off.", "check_of_the_search": "Of 139 random reactions that were searched again, with 2.5 times the effort and other random starts, 0 of 263 species and 2 of 32 saddles came out over 4 kJ/mol lower. The largest fall in a barrier was 41 kJ/mol (13%). The reaction enthalpies moved by a mean of 0.1 kJ/mol (0.04%). That leaves out 1 whose repeat hadn't ended.", "products_less_reactants": {"enthalpy_at_298_K_kJ_per_mol": {"ωB97M-V": 100.9, "PBE0-D3(BJ)": 90.5, "r²SCAN-D4": 95.2, "ωB97M(2)": 104.8, "CCSD(T)": 106.4}, "agreement": "The 5 values agree on its sign. They span 16 kJ/mol, or 16% of ωB97M-V's.", "its_parts_kJ_per_mol": {"ωB97M-V electronic energy": 108.5, "spin–orbit shift": -0.5, "PBE0-D3(BJ) zero-point energy": -6.2, "heating to 298 K": -0.9}, "PBE0-D3(BJ)_entropy_at_298_K_J_per_mol_K": 165, "ωB97M-V_Gibbs_energy_at_1_bar_kJ_per_mol": {"298 K": 52, "500 K": 17, "700 K": -17}, "D3(BJ)_dispersion's_part_of_PBE0's_value_kJ_per_mol": 15.6}, "the_broken_bond_in_PBE0-D3(BJ)": {"ligand": "thf", "distances_Å": {"W–O": 2.311}, "bond_order": 0.21, "relaxed_force_constant_N_per_m": 85, "ligand's_intrinsic_charge_e": 0.14, "ligand's_Bader_charge_e": 0.08, "electronic_energy_to_part_the_unrelaxed_fragments_kJ_per_mol": 118, "their_relaxation_afterwards_kJ_per_mol": {"the rest": -17, "the ligand": -3}}, "ceilings_on_the_rate": {"method": "A rough ceiling, as no path was searched: the equilibrium constant, times the rate at which the two products would rejoin if every collision of hard spheres 5 Å across did so, and at most kT/h. A barrier to rejoining, a change of spin or the need to line up makes the real rate lower, perhaps by powers of ten. It's the forward rate alone, in the high-pressure limit, so a small molecule at a reactor's pressure can be far slower, and a surface far faster. The rates aren't checked against measurements, and an error of 10 kJ/mol changes one 8-fold at 300 °C. The methods share their entropies, whose error can be tenfold too, and isn't in the spread.", "200 °C": {"log10_of_the_rate_per_s": {"ωB97M-V": 7.3, "PBE0-D3(BJ)": 8.5, "r²SCAN-D4": 7.9, "ωB97M(2)": 6.9, "CCSD(T)": 6.7}, "spread_across_methods_in_powers_of_ten": 1.8, "in_ωB97M-V": {"set_by": "the products' parting", "ΔH_kJ_per_mol": 98, "log10_of_the_prefactor_of_exp(−ΔH/RT)_per_s": 18.1}}, "300 °C": {"log10_of_the_rate_per_s": {"ωB97M-V": 9.2, "PBE0-D3(BJ)": 10.2, "r²SCAN-D4": 9.7, "ωB97M(2)": 8.9, "CCSD(T)": 8.7}, "spread_across_methods_in_powers_of_ten": 1.5, "in_ωB97M-V": {"set_by": "the products' parting", "ΔH_kJ_per_mol": 96, "log10_of_the_prefactor_of_exp(−ΔH/RT)_per_s": 18.0}}, "400 °C": {"log10_of_the_rate_per_s": {"ωB97M-V": 10.6, "PBE0-D3(BJ)": 11.4, "r²SCAN-D4": 11.0, "ωB97M(2)": 10.3, "CCSD(T)": 10.1}, "spread_across_methods_in_powers_of_ten": 1.2, "in_ωB97M-V": {"set_by": "the products' parting", "ΔH_kJ_per_mol": 95, "log10_of_the_prefactor_of_exp(−ΔH/RT)_per_s": 17.9}}}, "species": [{"species": "WOF4(thf)", "name": "tetrafluorooxo(tetrahydrofuran)tungsten", "formula": "C4H8F4O2W", "spin": "singlet", "starts_relaxed": {"by the learned potential": 40, "by DFT, until clearly higher": 2}, "in_PBE0-D3(BJ)": {"bonds_to_the_centre": [{"ligand": "O", "count": 1, "distances_Å": {"W–O": 1.673}, "bond_order": 1.95, "relaxed_force_constant_N_per_m": 1006, "ligand's_intrinsic_charge_e": -0.48}, {"ligand": "F", "count": 4, "distances_Å": {"W–F": 1.86}, "bond_order": 0.73, "relaxed_force_constant_N_per_m": 437, "ligand's_intrinsic_charge_e": -0.48}, {"ligand": "thf", "count": 1, "distances_Å": {"W–O": 2.311}, "bond_order": 0.21, "relaxed_force_constant_N_per_m": 85, "ligand's_intrinsic_charge_e": 0.14}], "angles_degrees": {"F–W–F": [88, 159], "F–W–O": [79, 80, 100, 101], "O–W–O": [180]}, "centre's_charge_e": {"intrinsic": 2.25, "Bader": 3.32}, "dipole_moment_D": 5.96, "highest_filled_level_eV": -8.72, "orbital_gap_eV": 5.76, "zero_point_energy_kJ_per_mol": 347.5, "entropy_at_298_K_J_per_mol_K": 472, "strongest_harmonic_infrared_bands_[cm⁻¹,km/mol]": [[269, 41], [668, 426], [919, 154], [1088, 251], [3076, 66]], "atoms_Å": "W 0.000 0.000 0.000; O 0.903 -1.403 -0.120; F -0.566 -0.120 1.767; F 0.208 0.677 -1.720; F -1.672 -0.619 -0.525; F 1.298 1.199 0.575; C -2.316 3.807 1.083; C -2.574 3.774 -0.419; C -2.279 2.330 -0.762; O -1.247 1.938 0.167; C -1.101 2.915 1.218; H -3.163 3.382 1.625; H -2.132 4.810 1.467; H -3.591 4.059 -0.688; H -1.882 4.439 -0.940; H -1.896 2.177 -1.769; H -3.141 1.680 -0.602; H -0.167 3.455 1.048; H -1.039 2.380 2.164"}}, {"species": "WOF4", "name": "tetrafluorooxotungsten", "formula": "F4OW", "spin": "singlet", "starts_relaxed": {"by the learned potential": 16, "by DFT, until clearly higher": 3}, "in_PBE0-D3(BJ)": {"bonds_to_the_centre": [{"ligand": "O", "count": 1, "distances_Å": {"W–O": 1.666}, "bond_order": 1.96, "relaxed_force_constant_N_per_m": 1038, "ligand's_intrinsic_charge_e": -0.49}, {"ligand": "F", "count": 4, "distances_Å": {"W–F": 1.843}, "bond_order": 0.77, "relaxed_force_constant_N_per_m": 486, "ligand's_intrinsic_charge_e": -0.45}], "angles_degrees": {"F–W–F": [86, 149], "F–W–O": [105]}, "centre's_charge_e": {"intrinsic": 2.3, "Bader": 3.28}, "dipole_moment_D": 0.4, "highest_filled_level_eV": -11.69, "orbital_gap_eV": 7.7, "zero_point_energy_kJ_per_mol": 34.0, "entropy_at_298_K_J_per_mol_K": 340, "strongest_harmonic_infrared_bands_[cm⁻¹,km/mol]": [[239, 43], [302, 13], [705, 451], [744, 46], [1106, 109]], "atoms_Å": "W 0.000 0.000 0.000; O -1.034 -1.286 0.222; F -0.773 1.410 0.900; F 1.381 -0.655 -1.030; F -0.579 0.834 -1.538; F 1.187 -0.078 1.408"}}, {"species": "THF", "name": "tetrahydrofuran", "formula": "C4H8O", "smiles": "C1CCOC1", "spin": "singlet"}], "run_times": ["search over shapes, conformers and spins, with the learned potential OrbMol-v2, 3 runs (6 to 19 atoms): 16 to 122 s each on 4 vCPUs (AMD EPYC).", "PBE0-D3(BJ) relaxations and vibrations, in the DFT code (19 atoms): 1,207 s on 8 vCPUs (AMD EPYC).", "single points in four functionals, with PBE0's charges and bond orders, in the DFT code (19 atoms): 261 s on 8 vCPUs (AMD EPYC).", "PBE0-D3(BJ) relaxations and vibrations, in the DFT code, 2 runs (6 to 13 atoms): 22 to 369 s each on 4 vCPUs (AMD EPYC).", "single points in four functionals, with PBE0's charges and bond orders, in the DFT code, 2 runs (6 to 13 atoms): 45 to 46 s each on 4 vCPUs (AMD EPYC).", "PBE0 single points without and with spin–orbit coupling, in the DFT code (19 atoms): 27 s on 8 vCPUs (AMD EPYC).", "CCSD(T) in a triple-zeta basis, and MP2 in a quadruple-zeta one, in the DFT code (19 atoms): 32 s on one H200.", "PBE0 single points without and with spin–orbit coupling, in the DFT code, 2 runs (6 to 13 atoms): 5 to 8 s each on 4 vCPUs (AMD EPYC).", "CCSD(T) in a triple-zeta basis, and MP2 in a quadruple-zeta one, in the DFT code, 2 runs (6 to 13 atoms): 18 to 30 s each on 16 vCPUs (AMD EPYC).", "PBE0-D3(BJ) single points of the two unrelaxed fragments, in the DFT code (6 atoms): 17 s on 8 vCPUs (AMD EPYC)."]}